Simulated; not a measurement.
{"formula": "Pt9ZnGa2", "space_group": "P4/mmm", "property": "plasma frequency and Fermi velocity", "method": {"name": "r²SCAN", "program": "The DFT code and BoltzTraP2 26.3.1", "known_error": "In our tests on 28 metals, its plasma frequencies missed the measured ones by 13% in the median and were mostly too high, most of all in the magnets Fe and FeSn, at 1.7 and 2.6 times the measured."}, "notes": ["BoltzTraP2 interpolated the bands from 760 irreducible k-points. The sums over the Fermi surface are at 300 K, without spin–orbit coupling. The plasma frequency is Drude's, unscreened. All electrons are taken to have one mean free path λ, which isn't calculated. Correlations that make electrons heavier are left out."], "values": {"plasma_frequency_eV": 4.8, "rms_fermi_velocity_1e5_m_per_s": 4.22, "resistivity_times_mean_free_path_1e-16_ohm_m2": 9.78, "lowest_plasma_frequency_eV": 4.44, "highest_plasma_frequency_eV": 4.98, "resistivity_times_mean_free_path_along_best_axis_1e-16_ohm_m2": 9.1, "resistivity_times_mean_free_path_along_worst_axis_1e-16_ohm_m2": 11.5}, "structure": {"cell": {"a": 3.902, "c": 11.724}, "sites": [["Pt", "1a", 0, 0, 0], ["Pt", "2e", 0, 0.5, 0.5], ["Pt", "2g", 0, 0, 0.3336], ["Pt", "4i", 0, 0.5, 0.1665], ["Zn", "1c", 0.5, 0.5, 0], ["Ga", "2h", 0.5, 0.5, 0.3316]], "relaxed_in": "r²SCAN", "starting_structure": "a calculated one from the Alexandria database"}, "ground_state": {"method": "r²SCAN", "program": "dft", "energy_above_hull_meV_per_atom": 18, "magnetic_order": "none"}, "notes_on_the_results": {"notes": ["The plasma frequency is 4.98 eV in the ab plane and 4.44 along c, with a root mean square of 4.80. On their own k-mesh, these sums have 0.74 states per eV and atom at the Fermi level.", "The resistivity times λ is 9.10 × 10⁻¹⁶ Ω m² in the ab plane and 11.5 along c, with a harmonic mean of 9.78."]}, "run_times": {"this_property": ["r²SCAN single point with band energies (12 atoms, 256 k-points, bands at 56 k-points): 39 s on 4 vCPUs (Intel Xeon).", "r²SCAN single point with band energies, 6 runs (12 atoms, 256 k-points): from 12 s (bands at 126 k-points) to 25 s (bands at 760 k-points) on 16 vCPUs (AMD EPYC), summing to 2.1 min.", "BoltzTraP2, band interpolation and Boltzmann transport, 4 runs (12 atoms, 9 bands): from 3 s (56 irreducible k-points) to 8 s (760 irreducible k-points) on 4 vCPUs (AMD EPYC), summing to 21 s.", "Together these used 38 vCPU-minutes."]}}